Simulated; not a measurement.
{"formula": "PdHfF6", "space_group": "Fm-3m", "property": "shifts of the vibrations at Γ with pressure", "method": {"name": "harmonic modes at Γ, from force constants by displacements in r²SCAN, in cells with 2% less and more volume, with the shape and atoms relaxed, in the same magnetic order", "program": "The DFT code, with our own scripts for the modes and their slopes", "known_error": "We haven't tested a magnet's slopes against measurement, but in 14 insulators without moments, half of 62 measured slopes, all under 10 cm⁻¹ per GPa, were met within 0.4."}, "notes": ["A Grüneisen parameter is −d ln ν/d ln V, and a slope is that times the frequency over the bulk modulus, both at zero pressure and 0 K.", "A line whose frequency is imaginary or zero is given no shift.", "In our tests, two codes' Grüneisen parameters differed by up to 0.15 for lines above 170 cm⁻¹, and mostly by up to 0.4 for those from 90 to 150, and none under 90 was compared. For a line near 90 cm⁻¹ that pressure softens fast, they were −5.9 and −4.4.", "Polar modes are taken at their transverse frequencies.", "The magnetic order lowers the symmetry, and so splits some lines. Their means are given.", "A negative frequency is an imaginary one.", "The values leave out spin–orbit coupling.", "The remaining notes are on the crystal's structure and ground state.", "With spin–orbit coupling a gap in r²SCAN is usually too narrow, so it needn't be nearer the real one than the gap without.", "r²SCAN can choose the wrong magnetic order, or give one to a crystal that really has none."], "caution": "Some of these results are doubtful; see the notes after them.", "values": {"highest_mode_slope_cm-1_per_GPa": null, "highest_mode_gruneisen_parameter": null, "least_gruneisen_parameter_of_modes_from_50_cm-1": null, "modes": [{"frequency_cm-1": -34, "symmetry": "T1g", "allowed_in": "neither Raman nor infrared", "gruneisen_parameter": null, "slope_cm-1_per_GPa": null, "kinetic_energy_and_motion": "F 100%"}, {"frequency_cm-1": 135, "symmetry": "T2u", "allowed_in": "neither Raman nor infrared", "gruneisen_parameter": null, "slope_cm-1_per_GPa": null, "kinetic_energy_and_motion": "F 100%"}, {"frequency_cm-1": 179, "symmetry": "T1u", "allowed_in": "infrared", "gruneisen_parameter": null, "slope_cm-1_per_GPa": null, "kinetic_energy_and_motion": "F 77%, Pd 18%"}, {"frequency_cm-1": 215, "symmetry": "T1u", "allowed_in": "infrared", "gruneisen_parameter": null, "slope_cm-1_per_GPa": null, "kinetic_energy_and_motion": "Pd 55%, Hf 41%"}, {"frequency_cm-1": 223, "symmetry": "T2g", "allowed_in": "Raman", "gruneisen_parameter": null, "slope_cm-1_per_GPa": null, "kinetic_energy_and_motion": "F 100%"}, {"frequency_cm-1": 489, "symmetry": "T1u", "allowed_in": "infrared", "gruneisen_parameter": null, "slope_cm-1_per_GPa": null, "kinetic_energy_and_motion": "F 90%; stretches Hf–F"}, {"frequency_cm-1": 524, "symmetry": "Eg", "allowed_in": "Raman", "gruneisen_parameter": null, "slope_cm-1_per_GPa": null, "kinetic_energy_and_motion": "F 100%; stretches Hf–F"}, {"frequency_cm-1": 665, "symmetry": "A1g", "allowed_in": "Raman", "gruneisen_parameter": null, "slope_cm-1_per_GPa": null, "kinetic_energy_and_motion": "F 100%; stretches Hf–F"}], "bulk_modulus_GPa": 83}, "structure": {"cell": {"a": 8.324}, "sites": [["Pd", "4a", 0, 0, 0], ["Hf", "4b", 0.5, 0.5, 0.5], ["F", "24e", 0.26, 0, 0]], "relaxed_in": "r²SCAN", "starting_structure": "a calculated one from the Open Quantum Materials Database"}, "ground_state": {"method": "r²SCAN", "program": "dft", "energy_above_hull_meV_per_atom": 44, "magnetic_order": "antiferromagnetic"}, "notes_on_the_results": {"notes": ["An imaginary frequency means that in r²SCAN the crystal would distort along that vibration. Moving the atoms along the vibration at 34i cm⁻¹ would lower the space group to I4/m, R-3 or C2/m, or further, depending on how its components are combined.", "No shift counts as a value, since the structure is unstable as calculated.", "Its harmonic spectrum, by frozen waves, has a mode of 34i cm⁻¹ at Γ, so the crystal may distort at 0 K, and all of this is for the undistorted structure.", "The remaining notes are on the crystal's structure and ground state.", "Another structure of this formula, one built by analogy in space group R-3, lies 8 meV per atom below the crystal.", "Without a U, the gap in r²SCAN of a compound with moments on an open d shell can be several times too narrow."]}, "run_times": {"this_property": ["r²SCAN relaxation in a fixed cell, 5 runs (16 atoms, 196 k-points, spin-polarised): from 16 s (1 step) to 33 s (2 steps) on 16 vCPUs (AMD EPYC), summing to 2.0 min.", "r²SCAN finite-difference Γ-point phonons with their ground state, 3 runs (16 atoms, 64 k-points, spin-polarised): 1.9 to 4.4 min each on 16 vCPUs (Intel Xeon), summing to 9.2 min.", "Together these used 3.0 vCPU-hours."]}}